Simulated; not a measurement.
{"material": "amorphous Zr₅₄Ba₄₆ oxide", "family": "amorphous high-κ oxides", "design": {"base": "Zr", "second": "Ba", "second_percent": 46, "third": null, "third_percent": 0, "fourth": null, "fourth_percent": 0, "nitrogen": 0}, "nominal_atomic_percent": {"Ba": 18.11, "O": 60.63, "Zr": 21.26}, "method": "One cell of this glass, which learned potentials quenched from the melt and DFT then relaxed. One cell's values scatter about the glass's. Springs kept the hot anions from pairing. So fast a quench leaves more disorder than a real glass has, and the composition may really crystallise or unmix. VASP then calculated the cells in r²SCAN+rVV10 at one k-point, without spin. A cell counts as relaxed if no force is over 0.15 eV/Å. A learned potential proposes how the ions follow a strain or a field, and directions in which it slides are pinned. That can leave one cell's modulus a fifth too high. The moduli are Voigt's averages, an upper bound. Neighbours are counted within 1.32 times the cation's usual distance to its three nearest anions, and their means are over the cations. The mean bond length averages each kind of bond's median. The formation energy is from the elements' crystals and molecules, whose runs had their own cutoff and k-meshes, with no correction. The electrons' responses are plain r²SCAN's. The spectrum is of independent electrons on a finer mesh, with the empty bands raised by HSE06's shift. Tauc's line is fitted where α is 30,000 to 200,000 per cm, and no gap is given where it ends well below the cells' lowest transitions. The index is at 633 nm, from ε∞ in a finite field, with that spectrum's dispersion.", "check_against_measurements": {"summary": "Against measurements on dense films and bulk glasses of oxides and oxynitrides, this method's mean error, and its root-mean-square error in a change, were: density 1% low and 5% (45 cases); Young's modulus 18% low and 21% (29 cases); index 1% high and 3% (34 cases); dielectric constant κ 3% low and 37% (76 cases); Tauc gap 13% low and 23% (31 cases, and 1 with no value). Over amorphous materials of all sorts, they were 1% high and 2% for 50 bond lengths, and 1% high and 13% for 53 coordination numbers. No formation energy or thermal conductivity was compared.", "properties": {"density": {"bar": "met", "least_change_taken_as_resolved": "12%"}, "Young's modulus": {"bar": "missed, with an error in a change of 21% (23% among films), against a bar of 11% and 64% for predicting no change", "least_change_taken_as_resolved": "26%"}, "refractive index": {"bar": "missed, with an error in a change of 4.1% among films, against a bar of 3.5% and 19% for predicting no change", "least_change_taken_as_resolved": "7%"}, "dielectric constant κ": {"bar": "missed, with an error in a change of 37% (45% among films), against a bar of 15% and 90% for predicting no change", "least_change_taken_as_resolved": "57%"}, "Tauc gap": {"bar": "missed, with an error in a change of 23%, against a bar of 9% and 39% for predicting no change", "least_change_taken_as_resolved": "26%"}, "mean bond length": {"bar": "missed, with an error in a change of 2.7% among films, against a bar of 2% and 22% for predicting no change", "least_change_taken_as_resolved": "4%"}, "mean coordination number": {"bar": "missed, with an error in a change of 13% (15% among films), against a bar of 10% and 69% for predicting no change", "least_change_taken_as_resolved": "17%"}}}, "known_limit": "In the comparison with measurements, five of nine films with much La or Zr had a calculated κ of 1.6 to 1.8 times the measured one, though two of LaLuO₃ had a third too little. So a rise in κ that comes from adding either may not be real.", "atoms_in_the_cell": {"Ba": 18, "O": 60, "Zr": 21}, "density_g_per_cm3": 5.41, "youngs_modulus_gpa": 74.695, "mean_coordination": 6.436, "mean_bond_length_angstrom": 2.469, "formation_energy_ev_per_atom": -3.465, "bulk_modulus_gpa": 68.143, "shear_modulus_gpa": 28.351, "failures": [], "structure_from_the_learned_potential": {"cubic_cell_side_angstrom": 11.834, "positions_angstrom": {"Ba": [[3.365, 0.953, 0.38], [0.687, 7.247, 9.211], [3.771, 2.178, 6.804], [7.814, 1.306, 1.161], [5.68, 8.958, 2.474], [10.33, 10.345, 7.452], [6.924, 5.108, 11.51], [11.104, 7.243, 1.925], [9.347, 10.281, 3.062], [3.443, 9.98, 6.939], [1.788, 3.359, 3.902], [2.673, 4.464, 11.266], [6.966, 3.765, 5.532], [4.574, 8.507, 10.745], [0.464, 1.882, 8.487], [11.586, 4.769, 6.582], [10.695, 4.374, 11.277], [7.301, 11.373, 9.68]], "O": [[11.002, 3.221, 4.354], [11.771, 9.98, 9.499], [1.497, 3.039, 6.544], [3.766, 10.816, 2.581], [6.571, 11.106, 3.593], [6.273, 10.3, 7.646], [7.242, 7.779, 9.316], [2.614, 9.04, 9.177], [5.74, 8.792, 5.43], [5.139, 0.782, 10.357], [9.933, 11.644, 0.849], [4.223, 3.586, 8.998], [8.627, 11.719, 5.574], [4.727, 2.633, 4.133], [9.249, 2.745, 6.59], [10.24, 2.586, 1.436], [11.549, 0.453, 6.04], [6.676, 2.056, 8.12], [7.72, 2.543, 10.589], [1.294, 6.019, 0.963], [10.97, 0.542, 3.498], [8.52, 2.234, 3.777], [8.299, 7.924, 3.625], [2.634, 0.747, 4.517], [4.454, 6.062, 10.228], [1.207, 7.07, 6.781], [6.774, 9.689, 11.676], [0.703, 4.571, 9.679], [5.301, 1.392, 1.999], [7.441, 6.508, 6.724], [1.067, 5.952, 3.896], [3.019, 10.409, 11.626], [3.615, 4.775, 2.276], [3.512, 8.033, 1.393], [1.289, 9.863, 5.334], [5.151, 0.047, 5.668], [2.303, 0.093, 8.627], [4.706, 5.001, 6.387], [7.196, 7.165, 1.052], [0.443, 0.119, 11.406], [9.632, 0.901, 8.834], [5.094, 3.296, 0.104], [9.235, 9.736, 10.141], [9.968, 6.91, 7.424], [9.197, 6.537, 10.555], [3.257, 7.361, 4.5], [7.008, 4.122, 2.301], [8.284, 9.064, 6.255], [1.355, 8.362, 2.863], [0.568, 9.213, 0.236], [9.655, 8.955, 0.775], [9.357, 5.324, 1.758], [6.833, 4.842, 8.874], [9.58, 4.302, 8.863], [1.313, 2.287, 1.412], [5.991, 6.145, 3.895], [10.857, 7.968, 4.801], [1.031, 11.25, 2.371], [8.904, 5.394, 4.431], [4.839, 7.41, 7.548]], "Zr": [[10.802, 10.292, 11.383], [1.766, 10.624, 10.002], [2.503, 6.536, 2.415], [11.673, 0.987, 1.438], [2.147, 9.689, 1.546], [4.975, 5.423, 8.44], [9.935, 1.454, 5.188], [8.603, 2.511, 8.555], [9.64, 3.697, 3.031], [7.719, 6.196, 2.773], [4.643, 0.427, 3.699], [6.823, 10.749, 5.59], [5.141, 3.445, 2.296], [8.625, 6.086, 8.665], [0.927, 11.604, 4.47], [1.09, 7.754, 4.983], [5.715, 2.528, 9.95], [6.678, 8.336, 7.453], [4.874, 6.8, 5.409], [8.22, 8.398, 11.315], [9.078, 7.28, 5.482]]}}, "structure_relaxed_by_dft": {"cubic_cell_side_angstrom": 11.796, "positions_angstrom": {"Ba": [[3.346, 0.959, 0.404], [0.685, 7.232, 9.21], [3.752, 2.151, 6.792], [7.775, 1.285, 1.168], [5.655, 8.927, 2.468], [10.312, 10.297, 7.409], [6.953, 5.056, 11.474], [11.051, 7.226, 1.933], [9.311, 10.262, 3.052], [3.428, 9.943, 6.906], [1.761, 3.349, 3.891], [2.674, 4.421, 11.237], [6.931, 3.743, 5.526], [4.579, 8.476, 10.709], [0.444, 1.86, 8.464], [11.553, 4.751, 6.605], [10.728, 4.375, 11.268], [7.275, 11.345, 9.67]], "O": [[10.943, 3.239, 4.337], [11.745, 9.953, 9.437], [1.479, 3.01, 6.5], [3.747, 10.777, 2.584], [6.56, 11.067, 3.589], [6.254, 10.257, 7.646], [7.196, 7.733, 9.318], [2.612, 9.004, 9.15], [5.717, 8.748, 5.423], [5.106, 0.771, 10.334], [9.906, 11.619, 0.826], [4.191, 3.564, 8.982], [8.623, 11.673, 5.553], [4.723, 2.629, 4.137], [9.226, 2.756, 6.584], [10.179, 2.585, 1.417], [11.523, 0.457, 6.024], [6.647, 2.039, 8.093], [7.691, 2.516, 10.56], [1.259, 6.008, 0.917], [10.943, 0.562, 3.481], [8.476, 2.197, 3.772], [8.254, 7.914, 3.608], [2.641, 0.748, 4.512], [4.453, 6.025, 10.219], [1.217, 7.057, 6.763], [6.766, 9.688, 11.677], [0.73, 4.537, 9.593], [5.278, 1.392, 2.003], [7.423, 6.477, 6.713], [1.045, 5.929, 3.86], [3.037, 10.385, 11.588], [3.577, 4.745, 2.256], [3.502, 7.999, 1.371], [1.278, 9.828, 5.314], [5.142, 0.044, 5.676], [2.318, 0.101, 8.589], [4.684, 4.97, 6.372], [7.154, 7.143, 1.025], [0.453, 0.14, 11.334], [9.605, 0.892, 8.817], [5.096, 3.286, 0.117], [9.207, 9.7, 10.078], [9.946, 6.893, 7.407], [9.198, 6.525, 10.539], [3.242, 7.341, 4.462], [7.015, 4.093, 2.317], [8.243, 9.036, 6.237], [1.341, 8.342, 2.846], [0.587, 9.191, 0.202], [9.639, 8.936, 0.761], [9.307, 5.317, 1.724], [6.819, 4.806, 8.845], [9.561, 4.291, 8.865], [1.283, 2.33, 1.357], [5.946, 6.113, 3.863], [10.81, 7.954, 4.784], [1.039, 11.242, 2.338], [8.861, 5.388, 4.408], [4.813, 7.377, 7.53]], "Zr": [[10.773, 10.262, 11.316], [1.777, 10.599, 9.971], [2.479, 6.509, 2.382], [11.622, 0.992, 1.415], [2.156, 9.661, 1.536], [4.956, 5.393, 8.422], [9.913, 1.466, 5.176], [8.57, 2.505, 8.541], [9.567, 3.688, 3.011], [7.681, 6.184, 2.751], [4.637, 0.428, 3.708], [6.819, 10.709, 5.586], [5.129, 3.442, 2.298], [8.609, 6.067, 8.653], [0.929, 11.572, 4.445], [1.081, 7.73, 4.956], [5.688, 2.516, 9.925], [6.646, 8.3, 7.444], [4.844, 6.772, 5.394], [8.194, 8.371, 11.279], [9.036, 7.255, 5.459]]}}, "run_times": ["melt and quench on the learned potential PET-MAD-S 1.6 (with VASP's single points, to correct its pressure), 6 runs (99 atoms): 7,254 to 11,470 s each on 4 vCPUs (AMD EPYC).", "r²SCAN+rVV10 relaxation in VASP, 6 runs (99 atoms): 393 to 2,442 s each on 16 vCPUs (AMD EPYC, Intel Xeon).", "r²SCAN response to a field in VASP, 4 runs (99 atoms): 1,418 to 8,792 s each on 16 vCPUs (AMD EPYC, Intel Xeon).", "r²SCAN+rVV10 force constants in VASP, 4 runs (99 atoms): 804 to 1,635 s each on 16 vCPUs (AMD EPYC, Intel Xeon).", "r²SCAN+rVV10 elastic constants in VASP, 6 runs (99 atoms): 1,224 to 1,883 s each on 16 vCPUs (AMD EPYC, Intel Xeon).", "HSE06 levels in VASP, 4 runs (99 atoms): 364 to 576 s each on 16 vCPUs (AMD EPYC, Intel Xeon).", "r²SCAN optical spectrum in VASP, 4 runs (99 atoms): 849 to 2,268 s each on 16 vCPUs (AMD EPYC, Intel Xeon)."]}